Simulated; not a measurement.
{"title": "Os dissolved in ScAl", "series": ["Guests in ScAl, on the Al site", "Guests in ScAl, on the Sc site", "Os in intermetallic compounds, on a host atom's site"], "method": "Plane-wave PAW DFT in our DFT code, in a neutral periodic cell of the ideal crystal, of fixed size, at 0 K, with no zero-point energy or spin–orbit coupling. The learned potential PET-OMat-S 1.0 proposed starting structures, and gives none of the values. r²SCAN relaxed them with quicker settings: a 2×2×2 k-mesh, a smearing of 0.2 eV, coarser grids, larger cores for a host's late metals, and plane waves that fade out around 390 eV. r²SCAN's energies are single points at those structures, on a 5×5×5 mesh (interpolated from a coarser one) with that cutoff at 570 eV and a search for lower electronic and magnetic states, and are extrapolated from a smearing of 0.1 eV to none. PBEsol, RPBE and optB86b-vdW gave single points on the coarse mesh, with spin only where r²SCAN has moments and with those structures stretched to each one's own lattice, and take r²SCAN's correction for the mesh.", "definitions": "A solution energy is that of putting one guest atom in the crystal, and is positive where that costs energy. The guest comes from hexagonal close-packed Os. A removed host atom goes to a reservoir at either of two limits. Each is where the host meets that pure element (hexagonal close-packed Sc; face-centred cubic Al) or, if that comes first, where the other element's vacancies cost nothing. Each method has its own limits, which are named as in r²SCAN. These are outer bounds, which ignore antisites, the host's other compounds and any that the guest would form. A relaxation volume is by how much the defect would swell a free crystal, from the cell's pressure. The strain energy is roughly what that swelling would take off the solution energy, and hasn't been taken off. A route's highest saddle includes the making of any vacancy, and so is its activation energy in equilibrium, along its easiest direction. Routes and sites that aren't listed aren't compared, and may be lower.", "known_errors": "These solution energies haven't been checked against measurements. In compounds, activation energies were on average 51% off the measured ones, and 9 of 10 were too high. That misses our mark for the values. In tests, a final mesh 1.6 times as dense moved 9 solution energies by 0.03 eV on average (0.9% of their size, and 0.06 eV at most). Cells of twice the size moved 15 solution energies by 0.05 eV on average (1.4% of their size, and 0.19 eV at most). VASP in our DFT code's place moved 9 solution energies by 0.01 eV on average (0.3% of their size, and 0.03 eV at most).", "doubts": ["Some of these results are doubtful; see the notes after them."], "host": {"name": "ScAl", "structure": "CsCl type", "space_group": "Pm-3m (221)", "r²SCAN lattice constants, Å": [3.371, 3.371, 3.371], "r²SCAN bulk modulus, GPa": 81, "supercell": "108 sites, at least 14.3 Å from their images", "formation energy, eV per atom": {"r²SCAN": -0.49, "PBEsol": -0.47, "RPBE": -0.43, "optB86b-vdW": -0.48}, "r²SCAN mean Bader charges, e": {"Sc": 1.28, "Al": -1.28}, "r²SCAN chemical potentials, in eV from the pure elements'": {"Sc-rich": {"Sc": 0.0, "Al": -0.98}, "Al-rich": {"Sc": -0.98, "Al": 0.0}}}, "sites": {"on the Sc site": {"solution energy, eV": {"against pure Sc": {"r²SCAN": 1.08, "PBEsol": 1.25, "RPBE": 0.96, "optB86b-vdW": 1.17}, "Sc-rich": {"r²SCAN": 1.08, "PBEsol": 1.25, "RPBE": 0.96, "optB86b-vdW": 1.17}, "Al-rich": {"r²SCAN": 0.09, "PBEsol": 0.31, "RPBE": 0.1, "optB86b-vdW": 0.22}}, "agreement": "r²SCAN, PBEsol, RPBE and optB86b-vdW put its value against pure Sc from 0.96 to 1.25 eV, a spread of 27% of r²SCAN's value.", "in r²SCAN": {"guest's nearest atoms' distances, Å": {"Al": [2.58, 2.58, 2.58, 2.58, 2.74, 2.74, 2.74, 2.74], "Sc": [2.78]}, "guest's Bader charge, e": -4.0, "guest's Bader volume, Å³": 34.4, "guest's moment, μB": 0.0, "relaxation volume, Å³": -6.3, "those distances in the perfect crystal, Å": {"Al": [2.92, 2.92, 2.92, 2.92, 2.92, 2.92, 2.92, 2.92], "Sc": [3.37, 3.37, 3.37, 3.37, 3.37, 3.37]}, "guest's distance from the site, Å": 0.51, "largest move of a host atom, Å": 0.5, "strain energy of the fixed cell, eV": 0.0, "atoms around the guest (x y z from it, Å)": "Al -1.08 -1.65 -1.66; Al -1.08 -1.65 1.66; Al -1.08 1.65 -1.66; Al -1.08 1.65 1.66; Al 1.86 -1.42 -1.42; Al 1.86 -1.42 1.42; Al 1.86 1.42 -1.42; Al 1.86 1.42 1.42; Sc -2.78 0.00 0.00; Sc 0.46 -3.43 0.00; Sc 0.46 3.43 0.00; Sc 0.47 0.00 -3.43; Sc 0.47 0.00 3.44"}}, "on the Al site": {"solution energy, eV": {"against pure Al": {"r²SCAN": -0.63, "PBEsol": -0.38, "RPBE": -0.46, "optB86b-vdW": -0.48}, "Sc-rich": {"r²SCAN": -1.61, "PBEsol": -1.31, "RPBE": -1.33, "optB86b-vdW": -1.43}, "Al-rich": {"r²SCAN": -0.63, "PBEsol": -0.38, "RPBE": -0.46, "optB86b-vdW": -0.48}}, "agreement": "r²SCAN, PBEsol, RPBE and optB86b-vdW put its value against pure Al from -0.63 to -0.38 eV, a spread of 40% of r²SCAN's value.", "in r²SCAN": {"guest's nearest atoms' distances, Å": {"Sc": [2.85, 2.85, 2.85, 2.85, 2.85, 2.85, 2.85, 2.85], "Al": [3.36, 3.36, 3.37, 3.37, 3.37, 3.37]}, "guest's Bader charge, e": -2.72, "guest's Bader volume, Å³": 32.2, "guest's moment, μB": 0.0, "relaxation volume, Å³": -7.3, "those distances in the perfect crystal, Å": {"Sc": [2.92, 2.92, 2.92, 2.92, 2.92, 2.92, 2.92, 2.92], "Al": [3.37, 3.37, 3.37, 3.37, 3.37, 3.37]}, "guest's distance from the site, Å": 0.0, "largest move of a host atom, Å": 0.07, "strain energy of the fixed cell, eV": 0.01, "atoms around the guest (x y z from it, Å)": "Sc -1.64 1.64 1.64; Sc 1.64 -1.64 -1.64; Sc -1.64 -1.64 -1.65; Sc 1.64 1.64 -1.64; Sc -1.64 -1.64 1.64; Sc 1.64 -1.64 1.64; Sc -1.64 1.64 -1.65; Sc 1.64 1.64 1.64; Al 0.00 -3.36 0.00; Al -3.36 0.00 0.00; Al 3.37 0.00 0.00; Al 0.00 3.37 0.00; Al 0.00 0.00 3.37; Al 0.00 0.00 -3.37"}}}, "compared": {"Sc-rich": {"lowest of these sites": {"r²SCAN": "Al site", "PBEsol": "Al site", "RPBE": "Al site", "optB86b-vdW": "Al site"}, "each route's highest saddle over the guest on its lowest site, eV": {"by Sc vacancies": {"r²SCAN": 5.1, "PBEsol": 5.0, "RPBE": 4.37, "optB86b-vdW": 4.88}, "by Al vacancies": {"r²SCAN": 3.31, "PBEsol": 3.29, "RPBE": 2.88, "optB86b-vdW": 3.22}}, "lowest of these routes": {"r²SCAN": "by Al vacancies", "PBEsol": "by Al vacancies", "RPBE": "by Al vacancies", "optB86b-vdW": "by Al vacancies"}}, "Al-rich": {"lowest of these sites": {"r²SCAN": "Al site", "PBEsol": "Al site", "RPBE": "Al site", "optB86b-vdW": "Al site"}, "each route's highest saddle over the guest on its lowest site, eV": {"by Sc vacancies": {"r²SCAN": 2.15, "PBEsol": 2.2, "RPBE": 1.77, "optB86b-vdW": 2.03}, "by Al vacancies": {"r²SCAN": 4.3, "PBEsol": 4.23, "RPBE": 3.74, "optB86b-vdW": 4.17}}, "lowest of these routes": {"r²SCAN": "by Sc vacancies", "PBEsol": "by Sc vacancies", "RPBE": "by Sc vacancies", "optB86b-vdW": "by Sc vacancies"}}}, "notes_on_the_results": {"doubts": ["The route by Sc vacancies has doubts, which its own record lists.", "The route by Al vacancies has doubts, which its own record lists."]}, "run_times": ["r²SCAN relaxation of the perfect supercell, in our DFT code (108 atoms): 83 s on 16 vCPUs (AMD EPYC).", "r²SCAN single points at the full cutoff, on the fine mesh with a search for lower electronic states, and on the coarse mesh, in our DFT code, 3 runs (108 atoms): 39 to 55 s each on one H100.", "single points in PBEsol, RPBE, optB86b-vdW, in our DFT code, 3 runs (108 atoms): 10 to 13 s each on one H100.", "relaxations of a reference crystal or molecule in each functional, in our DFT code, 8 runs (1 to 2 atoms): 6 to 34 s each on 8 vCPUs (AMD EPYC, AMD EPYC 9755).", "a search for single sites' forms with the learned potential PET-OMat-S 1.0, which only proposes structures, 2 runs (108 atoms): 49 to 95 s each on 4 vCPUs (AMD EPYC).", "r²SCAN relaxations of one site, in our DFT code, 2 runs (108 atoms): 278 to 370 s each on 8 vCPUs (AMD EPYC 9755)."]}